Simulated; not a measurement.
{"formula": "Pt5B2", "space_group": "C2/c", "property": "electric field gradients and quadrupole couplings", "method": {"name": "r²SCAN", "program": "dft", "known_error": "These runs use's own PAW data, which differ from the ground state's."}, "notes": ["The gradients are for atoms at rest. Vzz is the tensor's principal value of largest size. A coupling is the size of eQVzz/h, for the isotope's tabulated quadrupole moment Q (Stone, IAEA, INDC(NDS)-0833, 2021). A site's number counts its element's sites in the structure's order.", "Spin–orbit coupling is left out, which can move the gradients at and beside Pt. In our tests it moved some heavy elements' by next to nothing, and Bi's in Bi₂Se₃ by over half."], "caution": "Some of these results are doubtful; see the notes after them.", "values": {"sites": {"Pt1": {"Vzz_1e21_V_per_m2": -4.18, "asymmetry": 0.82, "Vzz_axis": "along b"}, "Pt2": {"Vzz_1e21_V_per_m2": 7.52, "asymmetry": 0.68, "Vzz_axis": "at 68° to its shortest bond (to B)"}, "Pt3": {"Vzz_1e21_V_per_m2": 9.04, "asymmetry": 0.54, "Vzz_axis": "at 89° to its shortest bond (to B)"}, "B": {"Vzz_1e21_V_per_m2": 0.41, "asymmetry": 0.26, "isotope": "11B", "quadrupole_coupling_size_MHz": 0.405, "highest_NQR_line_MHz": 0.205}}}, "structure": {"cell": {"a": 13.727, "b": 4.78, "c": 5.879, "beta": 103.12}, "sites": [["Pt", "4e", 0, 0.0765, 0.25], ["Pt", "8f", 0.0917, 0.3979, 0.945], ["Pt", "8f", 0.1972, 0.1167, 0.6492], ["B", "8f", 0.1472, 0.2596, 0.2907]], "relaxed_in": "r²SCAN", "starting_structure": "a calculated one from the Alexandria database"}, "ground_state": {"method": "r²SCAN", "program": "dft", "energy_above_hull_meV_per_atom": 38, "magnetic_order": "none"}, "notes_on_the_results": {"notes": ["By Löwdin's projections in the DFT code, Pt1's d orbitals hold 8.96 electrons, and dxy + dx²−y² − (dxz + dyz)/2 − dz² is −0.02, with z along the axis of Vzz; Pt2's d orbitals hold 8.93 electrons, and dxy + dx²−y² − (dxz + dyz)/2 − dz² is +0.11, with z along the axis of Vzz; Pt3's d orbitals hold 8.88 electrons, and dxy + dx²−y² − (dxz + dyz)/2 − dz² is +0.01, with z along the axis of Vzz. These counts move charge from anions to cations, so they compare only between sites with like neighbours, and to about 0.03 electron. A positive imbalance makes Vzz more positive, but uneven p orbitals, which aren't counted, often outweigh it.", "The gradient at Pt1, Pt2 and Pt3 is what is left of large parts that cancel.", "At B, a coarser mesh of k-points may change the gradient by up to a quarter, or by 0.04 × 10²¹ V/m² where it is small.", "We haven't compared a gradient at Pt1, Pt2 and Pt3 with measurement, so the known error doesn't cover it.", "Where the asymmetry is near 1, Vzz's sign and axis say little."]}, "run_times": {"this_property": ["r²SCAN single point with electric field gradients (14 atoms, 1,120 k-points): 61 s on 16 vCPUs (Intel Xeon).", "r²SCAN single point with electric field gradients on a coarser k-mesh as a check (14 atoms, 576 k-points): 2.6 min on 4 vCPUs (Intel Xeon).", "r²SCAN single point (14 atoms, 576 k-points): 21 s on 16 vCPUs (AMD EPYC).", "Together these used 32 vCPU-minutes."]}}